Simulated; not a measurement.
{"formula": "Ti2PoSe6", "space_group": "C2/m", "property": "one free layer's structure and bands, and the energy to peel it off the crystal", "method": {"name": "r²SCAN+rVV10, with HSE06 for the gap that is marked so", "program": "dft", "known_error": "In our tests its exfoliation energies lay within the wide scatter of measurements for three crystals and 35% under the one measurement for a fourth, the gaps of 11 monolayers were on average a fifth narrower than tunnelling spectra give on a substrate (which itself narrows them), and the ionisation energies of three dichalcogenides were within 0.15 eV of the usual values on a substrate, so that with the narrow gaps their affinities came out 0.4 to 0.6 eV too large, while wide-gap BN's ionisation energy was 1.5 eV too small. Those tests were all without HSE06."}, "notes": ["Here k is in the reciprocal vectors of the layer's cell.", "The layer's other figures leave out spin–orbit coupling.", "The shortest contact between the crystal's layers is Se–Se.", "The layer was relaxed with about 14 Å of vacuum between its images, keeping its symmetry, and wasn't tested for distortions or unstable vibrations. Its cell is converged to about 0.3% by its stress, with any steps made between relaxations in fixed cells.", "The space group and the ground state are the bulk crystal's, as are the sizes of the errors in the later notes, though their warnings about the method hold for the layer too.", "The remaining notes are on the crystal's structure and ground state.", "Nearly all the compounds of Po from which the hull is built are copies of like elements' compounds, so a missing competing phase is likelier than usual.", "Without spin–orbit coupling, the gap in r²SCAN+rVV10 of a compound of Pb, Bi or Po can be far wider than the real one, as it is in PbTe and Bi₂Te₃."], "caution": "Some of these results are doubtful; see the notes after them.", "values": {"exfoliation_energy_meV_per_Å2": 17.4, "exfoliation_energy_meV_per_atom": 70, "exfoliation_energy_from_a_better_stacking_meV_per_Å2": 19.3, "layer_band_gap_eV": 0.56, "layer_gap_is_direct": null, "layer_least_direct_gap_eV": 0.6, "layer_least_direct_gap_at": "k = (0, 0.5)", "layer_band_gap_hse06_eV": 1.01, "layer_band_gap_with_spin_orbit_eV": 0.43, "layer_ionisation_energy_eV": 5.85, "layer_electron_affinity_eV": 5.29, "layer_magnetic_order": "none", "layer_thickness_between_outermost_nuclei_Å": 3.23, "layer_strain_when_freed_percent": 0.0, "layer_spacing_in_the_crystal_Å": 6.25, "shortest_contact_between_layers_Å": 3.46}, "structure": {"free_layer": {"layer_group_in_its_standard_setting": "c2/m11", "cell": {"a": 3.708, "b": 10.014, "gamma": 100.67}, "columns": ["element", "x", "y", "height_Å"], "atoms": [["Ti", 0.3272, 0.6545, -0.028], ["Ti", 0.6728, 0.3455, 0.028], ["Po", 0.0, 0.0, 0.0], ["Se", 0.5703, 0.1406, -1.614], ["Se", 0.879, 0.758, -1.523], ["Se", 0.2227, 0.4454, -1.478], ["Se", 0.7773, 0.5546, 1.478], ["Se", 0.121, 0.242, 1.523], ["Se", 0.4297, 0.8595, 1.614]], "relaxed_in": "r²SCAN+rVV10"}, "bulk_crystal": {"cell": {"a": 16.51, "b": 3.708, "c": 7.67, "beta": 103.76}, "sites": [["Ti", "4i", 0.3263, 0, 0.6558], ["Po", "2a", 0, 0, 0], ["Se", "4i", 0.1759, 0, 0.1091], ["Se", "4i", 0.1693, 0, 0.5766], ["Se", "4i", 0.4885, 0, 0.718]], "relaxed_in": "r²SCAN+rVV10", "starting_structure": "a guess, made by putting other elements into another crystal's structure, with its cell estimated from like compounds, by learned potentials and a fit to DFT's volumes"}}, "ground_state": {"method": "r²SCAN+rVV10", "program": "dft", "energy_above_hull_meV_per_atom": 28, "magnetic_order": "none"}, "notes_on_the_results": {"notes": ["By an estimate from runs of rigid layers, the crystal would gain 1.9 meV/Å² by sliding its layers to another stacking.", "The layer's gap comes out indirect, with its valence top at k = (0, 0.5) and its conduction bottom at Γ, but by under 0.1 eV, too little for the method to settle.", "In HSE06, by the DFT code, at the same positions and without spin–orbit coupling, the layer's gap is 1.01 eV, direct or nearly so. The crystal's gap in HSE06 is 0.73 eV.", "In the DFT code's r²SCAN+rVV10, the layer's gap is 0.43 eV with spin–orbit coupling and 0.56 eV without. The gaps alone don't show whether it has inverted the bands."]}, "run_times": {"this_property": ["r²SCAN+rVV10 single point, 11 runs (9 atoms): from 51 s (20 k-points) to 77 s (162 k-points) on 4 vCPUs (Intel Xeon), summing to 12 min.", "r²SCAN+rVV10 single point (9 atoms, 162 k-points): 8 s on 16 vCPUs (AMD EPYC).", "r²SCAN+rVV10 relaxation in a fixed cell, 4 runs (9 atoms, 27 k-points, cell with vacuum): from 19 s (3 steps) to 57 s (4 steps) on 16 vCPUs, summing to 3.0 min.", "r²SCAN+rVV10 single point with band energies, 6 runs (9 atoms, 27 k-points, cell with vacuum): from 18 s to 65 s (both of those: bands at 28 k-points) on 16 vCPUs (Intel Xeon), summing to 3.2 min.", "HSE06 single point with band energies (9 atoms, 20 k-points, bands at 4 k-points): 2.1 min on 32 vCPUs (Intel Xeon).", "HSE06 single point with band energies (9 atoms, 80 k-points, bands at 4 k-points): 23 s on 16 vCPUs (AMD EPYC).", "HSE06 single point (9 atoms, 20 k-points): 94 s on 32 vCPUs (Intel Xeon).", "HSE06 single point (9 atoms, 80 k-points): 15 s on 16 vCPUs (AMD EPYC).", "r²SCAN+rVV10+SOC single point with band energies, 2 runs (9 atoms, 20 k-points): 72 s (bands at 10 k-points) and 11 min (with a search for the band edges over many further k-points) on 16 vCPUs.", "Together these used 8.0 vCPU-hours."]}}